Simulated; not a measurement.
{"formula": "MoSi2", "space_group": "I4/mmm", "property": "a structure, formation energy and energy above competing phases from up to four learned potentials", "method": {"name": "a look by learned potentials, starting from the crystal as relaxed in r²SCAN", "program": "UPET 0.3.1; MACE 0.3.16; ASE 3.30", "run_in": "the learned potential PET-MAD", "as_run": ["Learned potentials relaxed the crystal again, with its symmetry kept, so the structure and all values here come from their relaxations and not from DFT's. They give no moments and no gap. This is PET-MAD's structure."], "in_general": "Up to four learned potentials, and not DFT, relax the crystal, its elements and its likeliest competing phases: PET-MAD 1.6 and PET-OMATPES, which learned r²SCAN, and PET-OMat and MACE-MPA-0, which learned PBE. The first that suits it gives the values. None has dispersion or tells magnetic orders apart. For nine in ten dense, nonmagnetic crystals, volume was within 1% of r²SCAN's, and energy above competing phases within 25 meV per atom. ASE relaxes each structure, and our own scripts compare their energies. A gas is taken as a solid, with a fixed correction to r²SCAN's gas in the potentials that learned that functional."}, "notes": ["potential | learned from | space group | volume (Å³ per atom) | formation energy (eV per atom) | height above the lowest mixture (meV per atom) | height above the formula's lowest other listed structure (meV per atom)", "Fixed settings of the potentials' relaxations of a crystal and its competing phases, unless a run says otherwise: BFGS moves the atoms and the cell together, in steps of up to 0.15 Å, until the forces are under 0.003 eV/Å or ten energies in a row lie within 0.04 meV per atom. It stops after 300 steps, or fewer in a cell of over 20 atoms, and has then settled only if its energy moved by under 2 meV per atom in the last fifth of those steps."], "values": {"volume_in_a_learned_potential_at_its_own_relaxed_structure_in_Å³_per_atom": 13.29, "formation_energy_in_a_learned_potential_at_its_own_relaxed_structures_in_eV_per_atom": -0.466, "energy_above_competing_phases_in_a_learned_potential_at_its_own_relaxed_structures_in_meV_per_atom": -170}, "structure": {"cell": {"a": 3.202, "c": 7.819}, "sites": [["Mo", "2a", 0, 0, 0], ["Si", "4e", 0, 0, 0.3353]], "relaxed_in": "r²SCAN", "starting_structure": "a measured one from the Crystallography Open Database"}, "notes_on_the_results": {"notes": ["Learned potentials relaxed the crystal again, with its symmetry kept, so the structure and all values here come from their relaxations and not from DFT's. They give no moments and no gap. This is PET-MAD's structure.", "Relaxed MoSi₂: space group I4/mmm, 3 atoms in the primitive cell, 13.29 Å³ per atom, 6.34 g/cm³", "{\"group\": \"I4/mmm\", \"cell\": {\"a\": 3.208, \"c\": 7.749}, \"sites\": [[\"Mo\", \"2a\", 0, 0, 0], [\"Si\", \"4e\", 0, 0, 0.3348]]}", "Neighbours: Mo has 10 Si (2 at 2.59 and 8 at 2.60 Å) and 4 Mo at 3.21 Å. Si has 5 Si (1 at 2.56 and 4 at 2.62 Å) and 5 Mo (1 at 2.59 and 4 at 2.60 Å).", "PET-MAD | r²SCAN | I4/mmm | 13.29 | −0.466 | −170 | −9", "PET-OMATPES | r²SCAN | I4/mmm | 13.38 | −0.457 | −137 | −19", "PET-OMat | PBE | I4/mmm | 13.56 | −0.489 | −148 | −40", "MACE-MPA-0 | PBE | I4/mmm | 13.57 | −0.507 | −158 | −27", "Each potential's energies are on its own scale. It relaxed the elements too, and the listed phases that were likeliest to compete: one compound of another formula and 3 other structures of this formula. In PET-MAD the energy above these competing phases is −170 meV per atom, which is the height above the mixture.", "In each potential, the lowest mixture is 78% Mo₃Si₄ (from Alexandria, space group I4/mmm) and 22% elemental Si (space group Fd-3m), by atoms. In PET-MAD and PET-OMATPES, the formula's lowest other listed structure is MoSi₂ (structure by analogy, space group Pnma). In PET-OMat and MACE-MPA-0, it is MoSi₂ (space group P6_422).", "Relaxing the crystal took 6 steps in PET-MAD, 7 steps in PET-OMATPES (from PET-MAD's result), 4 steps in PET-OMat and 5 steps in MACE-MPA-0."]}, "run_times": {"this_calculation": ["The learned potentials MACE-MPA-0, PET-MAD, PET-OMat and PET-OMATPES, relaxation in each, 9 runs: from 22 s (2 atoms) to 44 s (12 atoms) on 4 vCPUs, summing to 4.4 min."]}}